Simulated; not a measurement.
{"step": "WO* → W* + O*", "covered_by": "O*, 18 in the cell, or 14.5 a nm²", "face": "tetragonal WSi₂(112)", "about": "Part of a network of reactions for the thermal atomic layer deposition of WSi2 on itself. The slab was cut from the crystal at rev-vdW-DF2's lattice (a = 3.226, c = 7.858 Å), and is 8.4 Å thick, with its lowest 57% of atoms held and Si outermost. In rev-vdW-DF2 it had the lowest surface energy of 19 endings of 9 low-index faces that aren't polar, each in its smallest cell, at chemical potentials midway between those of the film's equilibria with its two neighbouring solids. In rev-vdW-DF2's tests of this slab with Cl, CO and an adatom, a finer k-mesh than the energies' moved an energy of adsorption by up to 0.005 eV (0.3%), a wider cell (where the site was the same) by 0.04 eV (2.4%), and more held layers by 0.09 eV (5.5%), where the percentages are of those energies' mean size. Its outer atoms shift off their symmetric places, in patterns that lie within 0.02 eV a cell of one another. The film is taken to be this form of the crystal, though it may grow in another, or be amorphous.", "method": "Plane-wave PAW DFT in our DFT code. rev-vdW-DF2 made the structures and vibrations, from starts that learned potentials proposed, and r²SCAN+rVV10, optB88-vdW and RPBE are single points on those structures. optB88-vdW is close kin to rev-vdW-DF2, so their agreement shows little. RPBE has no dispersion, so it binds large fragments too weakly, to the slab and to each other. A star marks what is adsorbed. Energies are electronic, with no zero-point energy unless they say so. PET-MAD ran with D3 dispersion. The slab is W24Si60, with its lowest 48 atoms held, in a cell of 1.24 nm² by 22.5 Å, with a dipole correction. Its k-mesh is 2×2 shifted for structures and 3×3 for energies, which are extrapolated from a Gaussian smearing of 0.2 eV. Each energy had a search for lower electronic states. rev-vdW-DF2's also tested for a magnet, and the other methods have spin only where it found one. In a bond or a structure the slab's atoms are marked (s) and the layer's (l), and z is from the slab's highest atom under the layer alone. Atoms count as bonded within 1.22 times the sum of their covalent radii plus 0.1 Å, and hollows of different stacking aren't told apart. Wavenumbers are with the slab held still, so by the reduced mass the stretch of a bond to one of its atoms is too low, by up to about half where that atom is much the lighter. The layer is held still too, so the stretch of a heavy atom's bond to one of its light atoms can be several times too low. The layer's copies are spectators, and whatever the equation names is added to them. Every structure has that same count, which stay whole on the slab but are arranged anew, and its energy is taken against the layer alone, as its own search arranged it, which needn't be the lowest way. What is added can squeeze the spectators into the rest of a small cell, which can cost more than on a wide face at this coverage. Only a metal atom that is added, bare or in a complex, may bond to spectators, and not if one of its ligands is their like. Any other bond to one counts as another species, and so as another step. Whether such a layer would form, or last at a process's temperature, isn't tested here. Each reactant and product is at its lowest found, in a cell of its own with the whole layer.", "the_layer_alone_in_rev-vdW-DF2": {"copies_by_their_bonds": {"O to 2 Si": 12, "O to 1 Si and 1 W": 3, "O to 2 Si and 1 W": 3}, "copies_under_a_slab_atom": 3, "it_rebuilds_the_face": "It moves atoms of the slab by up to about 1.5 Å."}, "search": "The learned potential PET-MAD began 36 scans and 80 guesses with the bonds half made, tried tops in 64 further arrangements of the spectators, and refined the lowest.", "known_errors": ["Against 15 barriers of small molecules on Ru, Rh, Ir and NiAl, derived from measurements (three are those of functionals that match molecular beams, one of them RPBE), the mean absolute error was 0.41 eV (46% of the mean size) in rev-vdW-DF2, 0.50 (55%) in r²SCAN+rVV10, 0.35 (39%) in optB88-vdW and 0.16 (18%) in RPBE. On average rev-vdW-DF2 put the 7 from the gas 0.56 eV (77%) too low, the 5 splittings on the surface 0.29 eV (31%) too low and the 3 recombinations 0.28 eV (22%) too high. In rev-vdW-DF2, 29 differences between them of over 0.2 eV (0.87 on average) were 58% off, and 86% had the right sign. So rev-vdW-DF2 missed our pass mark (0.2 eV and 25%, with differences under 50% off and 85% right in sign). RPBE met it. Trends between faces are barely tested. No measured case had a halogen, a precursor or a large ligand, or was on Mo or a silicide.", "In all 26 whole reactions that were checked against tabulated enthalpies (of metal halides, carbonyls and RuO₄), all four methods put the way from the gaseous precursor to the film too far uphill, by a mean 1.6 to 1.9 eV a molecule (47% to 57% of the mean size). Their spread doesn't show this error, and how it's shared among the steps is unknown.", "That check is of clean faces. Among spectators only two values were checked, water's binding among O on Ru and CO's barrier to burning among O on Rh (with 0.44 of a layer, against the measured 0.5), and the mean absolute error was 0.18 eV (20% of the mean size) in rev-vdW-DF2, 0.33 (37%) in r²SCAN+rVV10, 0.18 (21%) in optB88-vdW and 0.27 (30%) in RPBE. These are too few for a pass.", "A lower arrangement may exist. A fragment that is no step's reactant has seldom had such a start.", "Of 161 random states and tops on covered faces, a search twice as long from another seed found one lower by over 0.1 eV for 29 (18%), by 1.12 eV at most, and only a higher one for 25. It found one for 1 of the 2 that had none.", "In 14 random cases with no spin in the narrower cells, VASP's r²SCAN+rVV10 gave the saddles' heights over their two ends within 0.008 eV of this program's on average (1.0% of their mean size), and 0.04 eV at worst."], "outcome": "Its barrier is unknown, which doesn't show that the step is slow. The search with the potential found no path from these reactants to these products. That may mean that the layer leaves it no room or reacts with it, or only that the search failed.", "notes": ["WO* has no energy on this layer, as no calculation of it there had given one.", "W* is bonded to a spectator, which the reactant and the top weren't allowed to be. So the two sides aren't alike, and no energy or rate is taken from the products."], "doubts": ["Some of these results are doubtful; see the notes after them."], "notes_on_the_results": {"doubts": ["O*, with the layer, moves an atom of the slab by about 1.99 Å, so it doesn't simply lie on the face as that was cut.", "O* on the clean face moves distant atoms of the slab by up to 0.49 Å, so its energy may include a change of the face itself."]}, "run_times": ["a search for a fragment's layers with the learned potential PET-MAD (113 atoms): 4,256 s on 16 vCPUs (AMD EPYC).", "anneals by molecular dynamics, and relaxations with a learned potential, and not DFT (102 atoms): 132 s on one shared H100.", "relaxations with a learned potential, and not DFT (102 atoms): 3 s on one shared H100.", "rev-vdW-DF2 relaxation of a slab in our DFT code, 3 runs (102 atoms): 80 to 135 s each on 16 vCPUs (AMD EPYC).", "rev-vdW-DF2 single point on a slab in our DFT code, with a search for lower electronic states (102 atoms): 380 s on 16 vCPUs (AMD EPYC).", "a search for a fragment's poses with the learned potential PET-MAD (86 atoms): 164 s on 16 vCPUs (AMD EPYC).", "a search for a step's saddles with the learned potential PET-MAD, 2 runs (86 to 104 atoms): 1,101 to 1,394 s each on 16 vCPUs (AMD EPYC).", "a search for a fragment's poses among spectators with the learned potential PET-MAD (104 atoms): 1,452 s on 16 vCPUs (AMD EPYC)."]}